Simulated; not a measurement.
{"formula": "PbBeSi2O6", "space_group": "C2/c", "property": "effective masses", "method": {"name": "r²SCAN without spin–orbit coupling or phonons, as the bare bands' conductivity masses, averaged over each edge's carriers at 300 K", "program": "The DFT code and BoltzTraP2 26.3.1"}, "notes": ["A carrier's mass is the harmonic mean over directions.", "The distance to the next band is the least at one k-point, among the states within 0.1 eV of the edge.", "Spin–orbit coupling on its heavy atoms can change the masses markedly.", "Coordinates of k are in the reciprocal axes of the conventional cell.", "The remaining notes are on the crystal's structure and ground state.", "The gap in r²SCAN is typically 20 to 30% too narrow, by our tests.", "With spin–orbit coupling a gap in r²SCAN is usually too narrow, so it needn't be nearer the real one than the gap without."], "caution": "Some of these results are doubtful; see the notes after them.", "values": {"electron_mass_mₑ": 1.3, "electron_masses_by_direction_mₑ": {"at 21° from c": 0.87, "at 10° from [101]": 1.7, "along b": 1.8}, "electron_density_of_states_mass_mₑ": 1.3, "effective_density_of_conduction_states_at_300_K_per_cm3": 3.9e+19, "conduction_bottom_at": "zone-boundary point k = (0, 1, 0)", "distance_to_the_next_conduction_band_eV": 0.87, "hole_mass_mₑ": 4.6, "hole_masses_by_direction_mₑ": {"at 12° from [10−1]": 3.6, "at 22° from [101]": 4.5, "along b": 6.1}, "hole_density_of_states_mass_mₑ": 6.7, "effective_density_of_valence_states_at_300_K_per_cm3": 4.4e+20, "valence_top_at": "near k = (0.41, 0, 0.31)", "distance_to_the_next_valence_band_eV": 0.0}, "structure": {"cell": {"a": 9.525, "b": 10.564, "c": 5.356, "beta": 111.39}, "sites": [["Pb", "4e", 0, 0.1744, 0.25], ["Be", "4e", 0, 0.728, 0.25], ["Si", "8f", 0.226, 0.4136, 0.1374], ["O", "8f", 0.0621, 0.3468, 0.0345], ["O", "8f", 0.1397, 0.1869, 0.7361], ["O", "8f", 0.2474, 0.4859, 0.883]], "relaxed_in": "r²SCAN", "starting_structure": "a calculated one from the Alexandria database"}, "ground_state": {"method": "r²SCAN", "program": "dft", "energy_above_hull_meV_per_atom": 57, "magnetic_order": "none"}, "notes_on_the_results": {"on_the_method": {"known_error": "We have no test on bands as narrow as its holes', whose masses depend strongly on the functional, and whose real carriers often hop as small polarons."}}, "run_times": {"this_property": ["r²SCAN single point with band energies, 5 runs (20 atoms, 45 k-points): from 8 s (bands at 63 k-points) to 40 s (bands at 320 k-points) on 16 vCPUs, summing to 96 s.", "r²SCAN single point with band energies, 2 runs (20 atoms, 45 k-points): 12 s (bands at 1 k-point) and 14 s (bands at 10 k-points) on 4 vCPUs (Intel Xeon).", "BoltzTraP2, band interpolation and Boltzmann transport (20 atoms, 4 bands, 575 irreducible k-points): 26 s on 4 vCPUs (AMD EPYC).", "Together these used 29 vCPU-minutes."]}}